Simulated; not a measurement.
{"guest": "F", "face": "NiSi(010)", "about": "F in place of Si, from the face inwards. That bears on whether it gathers at the face of a growing film of NiSi, or is buried in it. The face was cut from the crystal with a = 5.16, b = 3.36, c = 5.60 Å, with Ni and Si outermost.", "method": "Plane-wave PAW DFT in VASP 6.6.1, with its usual datasets at 450 eV. rev-vdW-DF2 made the structures, from the proposals of the learned potential PET-MAD. RPBE, BEEF-vdW and r²SCAN+rVV10 are single points on those, with all lengths scaled to each one's own lattice. The face is an ideal one, in a small cell with no other defect, and energies are electronic unless they say otherwise. The slab is Ni28Si28, 10.0 Å thick with its lowest 16 atoms held, in a cell of 0.58 nm² by 23.6 Å. Its k-mesh is 3×3 for structures and 5×5 for energies, which are extrapolated from a Gaussian smearing of 0.2 eV, and have a dipole correction. The slab's runs have no spin, and each state was tested for a magnet from one start in rev-vdW-DF2. Against rev-vdW-DF2's, lengths are +1.0% in RPBE, +0.5% in BEEF-vdW, -0.8% in r²SCAN+rVV10. The guest is counted from HF less ½ H2, in the gas, and the atom that it replaces from solid Si, which needn't be in equilibrium with this compound.", "search": "One Si atom was replaced in each of 4 of its planes. At each site, PET-MAD relaxed 32 starts up to 1.5 Å off the site, and DFT the lowest one or two that stayed within 2.4 Å of it and left the other atoms on theirs. Any structure in which whole planes of the film had slid was set aside, even if lower, since these values are for the unfaulted film. The guest may be lower between the atoms, on top of the face, or where a neighbour has filled the site, none of which is sought here, and nor is any barrier.", "known_errors": ["Our check against measurements, mostly quoted ones, had only lone atoms in pure metals, with no halogen and only two on a lattice site. It added the interstitials' zero-point energies. For the deepest H's energy against the enthalpy of solution in the bulk, in 14 cases (H), rev-vdW-DF2 was off by a mean 0.11 eV (24% of their mean size), and by 21% in the changes between them, which met our mark. The first figure is 42% in RPBE, 52% in BEEF-vdW and 23% in r²SCAN+rVV10. For the face's state against the deepest, beside the enthalpy of segregation, in 15 cases (C, S, Si and H), rev-vdW-DF2 was off by a mean 0.29 eV (23% of their mean size), and by 56% in the changes between them, which missed our mark. The first figure is 25% in RPBE, 25% in BEEF-vdW and 30% in r²SCAN+rVV10. Those on a lattice site were off by 0.70 eV (50%) and 0.75 eV (79%), against measurements that we had marked beforehand as weak.", "In random samples, the differences between a case's states and tops moved by a mean 0.01 eV (1% of their mean size) and at most 0.10 eV, in 174 cases, with two more k-points each way in rev-vdW-DF2. Lone atoms' formation energies then moved by a mean 0.01 eV (1% of their mean size) and at most 0.14 eV, in 171 cases. The Bader charges' grid wasn't tested.", "Our DFT code, a second code with its own datasets, differed on the energies between states and tops by a mean 0.02 eV (1% of their mean size) and at most 0.14 eV, in 122 cases, and in r²SCAN+rVV10 by a mean 0.02 eV (1% of their mean size) and at most 0.15 eV, in 122 cases. It didn't repeat the formation energies.", "On lattice sites, a larger slab moved those differences in rev-vdW-DF2 by a mean 0.11 eV (13% of their mean size) and at most 0.53 eV, in 18 cases, and the formation energies by a mean 0.09 eV (5% of their mean size) and at most 0.59 eV, in 20 cases.", "Between the atoms, a larger slab moved those differences in rev-vdW-DF2 by a mean 0.08 eV (4% of their mean size) and at most 0.37 eV, in 9 cases, and the formation energies by a mean 0.05 eV (4% of their mean size) and at most 0.20 eV, in 9 cases.", "With three times the starts, on the same potential, 1 of 119 states and 1 of 15 tops were new or over 0.05 eV lower."], "sites": [{"site_under_the_outermost_atoms_Å": 0.0, "the_guest_lies": "beside or over the vacancy, rather than in it", "formation_energy_eV": {"rev-vdW-DF2": 0.34, "RPBE": 0.37, "BEEF-vdW": 0.14, "r²SCAN+rVV10": 0.2, "range": "0.23 eV, 88% of their mean size", "signs": "agree"}, "energy_over_that_at_5.0_Å_eV": {"rev-vdW-DF2": -2.37, "RPBE": -2.58, "BEEF-vdW": -2.49, "r²SCAN+rVV10": -2.47, "range": "0.21 eV, 8% of their mean size", "signs": "agree"}, "in_rev-vdW-DF2": {"move_off_the_site_Å": 1.6, "height_over_the_clean_face's_outermost_atoms_Å": 1.14, "nearest_neighbours_Å": {"Ni": [1.93, 1.94]}, "bader_charge_e": -0.66, "largest_move_of_a_film_atom_Å": 0.11, "it_and_its_neighbours_Å": "F 0.00 0.00 1.14; Ni -0.15 1.50 -0.08; Ni -1.31 -0.82 -0.04"}}, {"site_under_the_outermost_atoms_Å": 1.6, "outcome": "No minimum was found with the guest on that site. DFT's starts ended 3 with one of the film's atoms moved by over 1.5 Å."}, {"site_under_the_outermost_atoms_Å": 3.3, "the_guest_lies": "in the site", "formation_energy_eV": {"rev-vdW-DF2": 2.69, "RPBE": 2.94, "BEEF-vdW": 2.62, "r²SCAN+rVV10": 2.65, "range": "0.32 eV, 12% of their mean size", "signs": "agree"}, "energy_over_that_at_5.0_Å_eV": {"rev-vdW-DF2": -0.03, "RPBE": -0.02, "BEEF-vdW": -0.01, "r²SCAN+rVV10": -0.03, "range": "0.02 eV, of values near zero", "signs": "too near zero to tell"}, "in_rev-vdW-DF2": {"move_off_the_site_Å": 0.46, "height_over_the_clean_face's_outermost_atoms_Å": -3.32, "nearest_neighbours_Å": {"Ni": [2.05, 2.17, 2.26]}, "bader_charge_e": -0.73, "largest_move_of_a_film_atom_Å": 0.15, "it_and_its_neighbours_Å": "F 0.00 0.00 -3.32; Ni -2.04 0.21 -3.33; Ni -0.33 -1.27 -5.05; Ni -0.33 -1.30 -1.51"}}, {"site_under_the_outermost_atoms_Å": 5.0, "the_guest_lies": "in the site", "formation_energy_eV": {"rev-vdW-DF2": 2.71, "RPBE": 2.96, "BEEF-vdW": 2.63, "r²SCAN+rVV10": 2.67, "range": "0.33 eV, 12% of their mean size", "signs": "agree"}, "in_rev-vdW-DF2": {"move_off_the_site_Å": 0.39, "height_over_the_clean_face's_outermost_atoms_Å": -5.0, "nearest_neighbours_Å": {"Ni": [2.08, 2.19, 2.24, 2.52, 2.54]}, "bader_charge_e": -0.73, "largest_move_of_a_film_atom_Å": 0.1, "it_and_its_neighbours_Å": "F 0.00 0.00 -5.00; Ni -0.32 2.06 -4.99; Ni 1.28 0.49 -6.71; Ni 1.30 0.50 -3.26; Ni -0.01 -1.90 -6.66; Ni -0.01 -1.91 -3.34"}}], "doubts": ["Some of these results are doubtful; see the notes after them."], "notes_on_the_results": {"doubts": ["The state at 0.0 Å isn't the lowest that was found. A structure with the guest over 2.4 Å from the site lies 0.69 eV lower, in rev-vdW-DF2 on the structures' mesh, and such structures weren't sought for themselves.", "The state at 3.3 Å may be a magnet, as its test with spin gave no usable energy."]}, "run_times": ["rev-vdW-DF2 single points on a crystal at several volumes in VASP, 2 runs (2 to 8 atoms): 395 to 1,259 s each on 16 vCPUs (AMD EPYC).", "RPBE single points on a crystal at several volumes in VASP, 2 runs (2 to 8 atoms): 23 to 200 s each on 16 vCPUs (AMD EPYC).", "BEEF-vdW single points on a crystal at several volumes in VASP, 2 runs (2 to 8 atoms): 395 to 592 s each on 16 vCPUs (AMD EPYC).", "r²SCAN+rVV10 single points on a crystal at several volumes in VASP, 2 runs (2 to 8 atoms): 367 to 719 s each on 16 vCPUs (AMD EPYC).", "a search with the learned potential PET-MAD, 5 runs (56 atoms): 50 to 129 s each on 16 vCPUs (AMD EPYC).", "rev-vdW-DF2 relaxation of a slab in VASP, with the learned potential PET-MAD choosing the steps, 9 runs (56 atoms): 355 to 4,426 s each on 16 vCPUs (AMD EPYC, Intel Xeon).", "rev-vdW-DF2 single point on a slab in VASP, with Bader's charges by critic2, 4 runs (56 atoms): 371 to 493 s each on 16 vCPUs (AMD EPYC, Intel Xeon).", "RPBE, BEEF-vdW and r²SCAN+rVV10 single points on a slab in VASP, 4 runs (56 atoms): 1,999 to 2,531 s each on 16 vCPUs (AMD EPYC, Intel Xeon).", "rev-vdW-DF2 test for spin in VASP, 4 runs (56 atoms): 1,442 to 6,642 s each on 16 vCPUs (AMD EPYC, Intel Xeon).", "rev-vdW-DF2 relaxation of a molecule, and its single points in four functionals, in VASP, 2 runs (2 atoms): 132 to 278 s each on 16 vCPUs (AMD EPYC, Intel Xeon)."]}